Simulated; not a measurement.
{"formula": "NiO2", "space_group": "R-3m", "property": "effective masses", "method": {"name": "r²SCAN+U+rVV10 without spin–orbit coupling or phonons, as the bare bands' conductivity masses, averaged over each edge's carriers at 300 K", "program": "The DFT code and BoltzTraP2 26.3.1"}, "notes": ["A carrier's mass is the harmonic mean over directions.", "The distance to the next band is the least at one k-point, among the states within 0.1 eV of the edge.", "Coordinates of k are in the reciprocal axes of the conventional cell.", "The remaining notes are on the crystal's structure and ground state.", "In a compound of low-spin Fe, Co or Ni without moments, the gap in r²SCAN+U+rVV10 can be too wide as well as too narrow."], "caution": "Some of these results are doubtful; see the notes after them.", "structure": {"cell": {"a": 2.769, "c": 13.164}, "sites": [["Ni", "3a", 0, 0, 0], ["O", "6c", 0, 0, 0.2616]], "relaxed_in": "r²SCAN+U+rVV10 (U = 2.4 eV on Ni)", "starting_structure": "a calculated one from the Alexandria database"}, "values": {"electron_mass_mₑ": 0.94, "electron_masses_by_direction_mₑ": {"in the ab plane": 0.84, "along c": 1.3}, "electron_density_of_states_mass_mₑ": 3.1, "effective_density_of_conduction_states_at_300_K_per_cm3": 1.4e+20, "conduction_bottom_at": "near k = (0.28, 0, 0.95)", "distance_to_the_next_conduction_band_eV": 1.03, "hole_mass_mₑ": 3.3, "hole_masses_by_direction_mₑ": {"in the ab plane": 2.8, "along c": 5.5}, "hole_density_of_states_mass_mₑ": 13, "effective_density_of_valence_states_at_300_K_per_cm3": 1.1e+21, "valence_top_at": "near k = (0.1, 0.1, 0)", "distance_to_the_next_valence_band_eV": 0.53}, "ground_state": {"method": "r²SCAN+U+rVV10", "program": "dft", "energy_above_hull_meV_per_atom": 156, "magnetic_order": "none"}, "notes_on_the_results": {"on_the_method": {"known_error": "We have no test on bands as narrow as its holes', whose masses depend strongly on the functional and the U, and whose real carriers often hop as small polarons."}}, "run_times": {"this_property": ["r²SCAN+U+rVV10 single point with band energies, 6 runs (3 atoms, 1,323 k-points): from 4 s (bands at 2 k-points) to 9 s (bands at 284 k-points) on 4 vCPUs (AMD EPYC), summing to 41 s.", "BoltzTraP2, band interpolation and Boltzmann transport (3 atoms, 2 bands, 721 irreducible k-points): 16 s on 4 vCPUs (Intel Xeon).", "Together these used 3.8 vCPU-minutes."]}}